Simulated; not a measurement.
{"formula": "C6H20BGaO", "space_group": "P-1", "property": "spin–orbit splittings at the band edges", "method": {"name": "r²SCAN with spin–orbit coupling", "program": "dft", "known_error": "In our tests on 11 semiconductors with no atom heavier than tellurium, r²SCAN's split-off energies were typically 5% under the measured ones (in Carrier and Wei, arXiv:cond-mat/0403409), while its gaps are usually too narrow, and its spin splittings have had only one test against measurement (Sakano et al., arXiv:1205.3005)."}, "notes": ["The bands, and so the gap, were made self-consistent with spin–orbit coupling, with no atom moved.", "The crystal has an inversion, which with time reversal keeps every level twofold, so no band's spins are split.", "Coordinates of k are in the reciprocal axes of the conventional cell.", "The remaining notes are on the crystal's structure and ground state.", "In a crystal of molecules, the gap in r²SCAN+rVV10 was typically 35 to 45% narrower than by G₀W₀ in our tests."], "structure": {"cell": {"a": 7.304, "b": 7.628, "c": 10.194, "alpha": 81.4, "beta": 74.3, "gamma": 63.16}, "sites": [["Ga", "2i", 0.2061, 0.3516, 0.2473], ["H", "2i", 0.0806, 0.5414, 0.724], ["H", "2i", 0.0337, 0.8811, 0.381], ["H", "2i", 0.0749, 0.7109, 0.0611], ["H", "2i", 0.0818, 0.1578, 0.2619], ["H", "2i", 0.115, 0.8922, 0.1234], ["H", "2i", 0.1414, 0.6841, 0.8406], ["H", "2i", 0.1591, 0.6401, 0.4466], ["H", "2i", 0.2133, 0.7122, 0.6326], ["H", "2i", 0.1905, 0.3328, 0.5049], ["H", "2i", 0.2415, 0.0025, 0.7137], ["H", "2i", 0.2615, -0.0163, 0.8837], ["H", "2i", 0.2787, 0.1851, 0.7783], ["H", "2i", 0.2403, 0.391, -0.0118], ["H", "2i", 0.364, 0.1054, 0.4281], ["H", "2i", 0.3787, 0.8428, 0.2216], ["H", "2i", 0.4041, 0.7952, 0.3924], ["H", "2i", 0.4441, 0.2969, 0.4058], ["H", "2i", 0.4115, 0.1531, 0.0353], ["H", "2i", 0.5012, 0.5974, 0.2834], ["H", "2i", 0.478, 0.3514, 0.0278], ["B", "2i", 0.0901, 0.6995, 0.7351], ["C", "2i", 0.0347, 0.7962, 0.1499], ["C", "2i", 0.1634, 0.7357, 0.3566], ["C", "2i", 0.2008, 0.0877, 0.8027], ["C", "2i", 0.3103, 0.2643, 0.4139], ["C", "2i", 0.3741, 0.7431, 0.3099], ["C", "2i", 0.3478, 0.309, 0.0551], ["O", "2i", 0.1224, 0.655, 0.2537]], "relaxed_in": "r²SCAN+rVV10", "starting_structure": "a measured one from the Crystallography Open Database"}, "values": {"r²SCAN_gap_without_the_coupling_eV": 6.17, "r²SCAN_gap_with_the_coupling_eV": 6.17, "valence_top_at": "near k = (0.37, 0.17, 0)", "conduction_bottom_at": "Γ", "valence_spin_splitting_meV": 0, "valence_spin_splitting_coefficient_α_eV_Å": 0, "conduction_spin_splitting_meV": 0, "conduction_spin_splitting_coefficient_α_eV_Å": 0}, "ground_state": {"method": "r²SCAN+rVV10", "program": "dft", "energy_above_hull_meV_per_atom": 168, "magnetic_order": "none"}, "notes_on_the_results": {"notes": ["Without the coupling, neither edge is a threefold level that lies clear of the other bands, so no split-off energy is given.", "The remaining notes are on the crystal's structure and ground state.", "Its volume ends 10% smaller than in the measured structure from which it began. The calculation leaves out thermal and zero-point expansion."]}, "run_times": {"this_property": ["r²SCAN single point, 2 runs (58 atoms): 11 s (24 k-points) and 15 s (90 k-points) on 16 vCPUs (AMD EPYC).", "r²SCAN single point with band energies, 2 runs (58 atoms, 24 k-points): 10 s (bands at 22 k-points) and 20 s (bands at 87 k-points) on 16 vCPUs (AMD EPYC).", "r²SCAN+SOC single point with band energies (58 atoms, 24 k-points, with a search for the band edges over many further k-points): 22 s on 16 vCPUs (AMD EPYC).", "Together these used 21 vCPU-minutes."]}}